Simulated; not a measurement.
{"material": "amorphous SiO₂/largely crystalline HfO₂ with an oxide layer of 75% Sn and 25% C", "family": "dipole layers between amorphous silica and largely crystalline hafnia", "design": {"dopant": "C", "codopant": "Sn", "share": 75}, "added_cations_1e14_per_cm2": {"C": 1.81, "Sn": 5.44}, "method": "Learned potentials made this structure. NEP89 quenched the two films, and PET-MAD relaxed them, and then, with every mass set to 25 u, melted the middle of the stack at 5000 K, held it at 3200 K for 4.5 ps, cooled it to 1400 K in 9 ps and then to 100 K, and relaxed it. r²SCAN at 500 eV (PAW, Γ point, dipole correction) then relaxed it for up to 12 steps, towards 0.12 eV/Å. Atoms tagged 0 stayed where the potentials put them, and those tagged 2 moved as one body. The undoped stacks' and crystalline oxides' values were calculated beforehand in the DFT code, with the same PAW files. A threshold shift is the vacuum step of a blank, which is the same stack with a layer of HfO₂, less this stack's. In trials with C alone, no chain of bonds joined the silica to the hafnia in 12 of 16 cells. The shift of such a cell is that of two separate faces with the oxide between them, and not of a bonded gate stack. About half of the carbon was free CO₂.", "check_against_measurements": "This method missed its check: for six elements, differences between mean shifts were 0.32 V off, where 0.25 was allowed and predicting no change gives 0.44. That supports a large change's direction, and not its size. The other quantities are unchecked. No measured shift was compared for C. No measured shift was compared for Sn.", "limits": "There is no silicon channel, gate metal or fixed charge, and the layer was put at the interface by hand. The potentials have no explicit long-range electrostatics. PET-MAD's energies favour large dipoles more than r²SCAN's do, so it probably exaggerates differences between layers. The slab's free faces can set its gap. The melt's height is fixed by an assumed volume for each oxide, which the added thickness mostly repeats.", "note": "This is one small glass. Its step scatters from glass to glass by 0.6 to 1.2 V, depending on the layer, so only the mean of many is a prediction. A state's shares are as the DFT code divides it among the atoms, and another division would give other shares.", "zero_of_the_shifts": "The blank only adds HfO₂ to HfO₂, which should shift nothing, yet its vacuum step lies 0.26 ± 0.05 V from that of the stack with no layer, for an unknown cause. So the zero of these shifts is unsure by about that much, and those from the blank were mostly more negative than the measured ones. This layer's mean shift is negative from the blank and positive from the stack with no layer, so the calculation doesn't show which way it moves a threshold.", "threshold_shift_of_all_cells_V": {"mean": -0.036, "standard_error": 0.083, "cells": 109, "mean_from_the_stack_with_no_layer": 0.243}, "r2SCAN": {"vacuum_step_hafnia_less_silica_eV": -0.745, "slab_gap_eV": 2.796, "highest_filled_state_shares": {"Si": 0.0, "O": 0.93, "Hf": 0.07, "Sn": 0.0, "C": 0.0}, "lowest_empty_state_shares": {"Si": 0.03, "O": 0.6, "Hf": 0.03, "Sn": 0.33, "C": 0.01}, "threshold_shift_V": -0.861, "largest_force_left_eV_per_angstrom": 0.115, "dopants": {"C": {"effective_coordination_number": 2.96, "oxygen_bond_angstrom": 1.279, "share_of_its_oxygens_on_Si": 0.17, "share_of_its_oxygens_on_Hf": 0.67}, "Sn": {"effective_coordination_number": 4.37, "oxygen_bond_angstrom": 1.978, "share_of_its_oxygens_on_Si": 0.33, "share_of_its_oxygens_on_Hf": 0.48}}, "Si_O_Si_bridges": 43, "oxygens_on_one_Si": 11, "O_O_bonds": 0}, "structure_from_the_learned_potentials": {"cell_angstrom": [10.5, 10.5, 30.0], "elements": "Si Si O O Si O O Si O Si Si Si O O O O Si Si O O O O Si O O O O O Si O Si O O O O O Si O Si O Si O O O O O O O O O Si O Si Si Si Si O Si O O O O O Si Si O O O O O O Si O Hf O Hf O O O O O O O O O Hf O Hf Hf O O O O O O Hf Hf O Hf Hf O O O O O O Hf Hf O Hf Hf Hf O O Hf O Hf O O Hf O Hf O O Hf Hf O Hf O O O O O O Hf O O O O Hf O Hf O O O O O Sn O O O O O Sn Sn C O Sn C O O O O O O Sn Sn O", "tags": "011000010001101000101101010110100101011010111000000101110001111011010101222121111121211212211212111121122221112122212222222212112221112211221111111111111111111111111111", "positions_angstrom": [[4.136, 7.156, 6.542], [8.514, 0.416, 12.004], [7.831, 1.581, 11.051], [8.192, 3.64, 8.86], [0.783, 10.255, 6.194], [3.46, 0.611, 9.226], [5.888, 6.121, 8.76], [6.78, 7.194, 12.348], [10.328, 5.417, 8.139], [1.398, 2.364, 6.687], [1.23, 7.497, 6.113], [6.295, 4.189, 12.182], [8.929, 9.519, 11.223], [1.045, 3.868, 6.263], [6.249, 9.724, 15.582], [9.166, 0.664, 9.059], [3.33, 0.616, 7.618], [4.938, 7.411, 9.157], [6.072, 5.783, 12.51], [4.761, 0.127, 7.079], [4.642, 8.743, 18.618], [6.11, 3.453, 13.602], [5.347, 4.935, 7.738], [2.736, 0.668, 12.053], [4.253, 4.158, 8.648], [10.084, 9.275, 16.184], [7.31, 9.97, 7.295], [1.395, 6.798, 10.109], [8.619, 7.971, 10.953], [4.71, 5.647, 6.423], [8.378, 3.029, 10.41], [0.608, 2.029, 8.068], [0.932, 1.259, 5.558], [1.051, 0.706, 10.234], [3.703, 7.352, 8.101], [3.138, 5.154, 10.972], [5.804, 9.42, 7.363], [2.83, 2.736, 10.412], [8.675, 5.415, 17.559], [8.168, 1.87, 6.913], [10.459, 1.566, 9.445], [9.794, 10.191, 6.79], [9.861, 1.008, 12.653], [7.491, 10.481, 13.17], [4.481, 5.604, 18.896], [0.265, 6.257, 5.67], [1.03, 7.616, 7.742], [5.348, 8.243, 6.295], [2.071, 10.156, 7.212], [5.714, 8.797, 8.867], [7.937, 3.423, 7.287], [9.996, 2.805, 10.383], [8.584, 0.428, 7.537], [2.599, 1.146, 10.494], [5.098, 0.521, 15.664], [2.754, 6.724, 11.053], [6.418, 3.913, 7.11], [10.377, 4.962, 6.576], [2.784, 7.264, 5.685], [4.148, 7.45, 10.546], [1.344, 0.569, 17.65], [7.77, 4.1, 11.466], [9.32, 4.428, 14.66], [0.256, 6.779, 8.907], [6.263, 9.78, 13.952], [6.996, 7.728, 10.82], [2.973, 2.084, 6.989], [9.444, 7.374, 9.71], [0.846, 8.879, 5.343], [5.02, 0.365, 13.982], [8.918, 4.305, 6.332], [3.884, 3.947, 10.238], [3.61, 0.33, 24.593], [10.23, 7.328, 23.13], [6.096, 2.079, 22.83], [8.376, 5.674, 20.485], [6.094, 5.578, 22.837], [7.606, 0.365, 20.678], [9.786, 9.102, 18.777], [1.718, 5.191, 19.653], [5.69, 4.194, 16.814], [8.774, 6.537, 16.379], [0.844, 9.076, 22.837], [1.466, 3.314, 17.132], [0.842, 5.579, 22.843], [1.025, 9.009, 20.187], [4.422, 3.762, 20.836], [2.317, 2.079, 24.222], [3.475, 1.873, 20.507], [8.858, 3.827, 24.598], [8.819, 2.084, 22.634], [7.535, 7.428, 20.495], [7.711, 0.275, 17.785], [3.572, 2.086, 22.638], [1.683, 2.436, 20.033], [10.229, 3.828, 23.127], [0.566, 3.725, 19.157], [9.553, 4.081, 17.361], [9.713, 6.304, 14.305], [8.266, 2.218, 20.502], [6.094, 9.077, 22.834], [1.036, 10.021, 14.683], [7.15, 3.952, 20.534], [3.57, 9.076, 22.641], [3.608, 3.828, 24.596], [8.816, 5.577, 22.641], [2.316, 5.577, 24.226], [10.425, 7.586, 17.402], [2.541, 10.336, 20.191], [8.543, 9.142, 20.606], [2.316, 9.077, 24.225], [9.874, 0.532, 17.668], [8.858, 0.331, 24.588], [8.857, 7.328, 24.6], [7.565, 9.077, 24.222], [3.546, 7.618, 15.478], [10.233, 0.329, 23.121], [6.417, 3.827, 24.647], [3.567, 5.577, 22.64], [7.567, 2.079, 24.218], [3.607, 7.327, 24.595], [4.982, 0.329, 23.123], [6.419, 0.33, 24.648], [1.167, 3.827, 24.654], [3.394, 5.806, 20.5], [7.565, 5.577, 24.225], [4.875, 7.243, 21.104], [5.623, 4.053, 18.828], [1.17, 0.329, 24.648], [1.167, 7.33, 24.657], [6.417, 7.329, 24.65], [9.658, 6.167, 18.727], [4.856, 0.385, 21.037], [6.898, 2.149, 18.672], [4.979, 3.828, 23.122], [8.819, 9.074, 22.639], [4.081, 2.049, 15.549], [0.78, 6.772, 15.738], [0.845, 2.08, 22.834], [4.98, 7.326, 23.124], [1.68, 8.231, 18.089], [4.154, 9.032, 20.501], [10.147, 7.589, 21.022], [9.776, 3.957, 20.809], [0.766, 5.815, 13.363], [6.133, 8.271, 13.337], [2.681, 7.37, 12.524], [2.399, 6.507, 14.294], [9.941, 8.566, 14.091], [4.079, 2.358, 18.586], [7.39, 5.263, 18.502], [10.256, 10.415, 21.018], [6.052, 1.419, 16.788], [1.2, 0.97, 13.254], [10.462, 3.2, 15.678], [0.002, 9.288, 14.934], [9.616, 1.969, 19.046], [4.894, 3.854, 15.113], [6.91, 1.235, 17.748], [5.256, 3.65, 11.06], [1.403, 2.454, 14.465], [9.557, 1.515, 16.029], [2.484, 7.702, 20.573], [3.792, 10.436, 16.535], [8.504, 7.08, 12.486], [2.798, 1.778, 17.148], [3.431, 8.54, 17.157], [3.418, 4.842, 14.389]]}, "structure_after_r2SCAN": {"cell_angstrom": [10.5, 10.5, 30.0], "elements": "Si Si O O Si O O Si O Si Si Si O O O O Si Si O O O O Si O O O O O Si O Si O O O O O Si O Si O Si O O O O O O O O O Si O Si Si Si Si O Si O O O O O Si Si O O O O O O Si O Hf O Hf O O O O O O O O O Hf O Hf Hf O O O O O O Hf Hf O Hf Hf O O O O O O Hf Hf O Hf Hf Hf O O Hf O Hf O O Hf O Hf O O Hf Hf O Hf O O O O O O Hf O O O O Hf O Hf O O O O O Sn O O O O O Sn Sn C O Sn C O O O O O O Sn Sn O", "tags": "011000010001101000101101010110100101011010111000000101110001111011010101222121111121211212211212111121122221112122212222222212112221112211221111111111111111111111111111", "positions_angstrom": [[4.136, 7.156, 6.542], [8.414, 0.351, 11.905], [7.753, 1.565, 10.993], [8.192, 3.64, 8.86], [0.783, 10.255, 6.194], [3.46, 0.611, 9.226], [5.888, 6.121, 8.76], [6.682, 7.093, 12.228], [10.328, 5.417, 8.139], [1.398, 2.364, 6.687], [1.23, 7.497, 6.113], [6.272, 4.099, 12.122], [8.724, 9.469, 11.064], [1.045, 3.868, 6.263], [6.051, 9.573, 15.419], [9.166, 0.664, 9.059], [3.33, 0.616, 7.618], [4.938, 7.411, 9.157], [6.006, 5.684, 12.468], [4.761, 0.127, 7.079], [4.78, 8.715, 18.286], [6.12, 3.315, 13.506], [5.347, 4.935, 7.738], [2.765, 0.654, 12.001], [4.253, 4.158, 8.648], [10.061, 9.174, 15.857], [7.31, 9.97, 7.295], [1.383, 6.791, 10.09], [8.503, 7.909, 10.844], [4.71, 5.647, 6.423], [8.361, 3.002, 10.392], [0.608, 2.029, 8.068], [0.932, 1.259, 5.558], [1.05, 0.701, 10.222], [3.703, 7.352, 8.101], [3.154, 5.165, 10.941], [5.804, 9.42, 7.363], [2.77, 2.752, 10.362], [8.631, 5.392, 17.243], [8.168, 1.87, 6.913], [10.456, 1.566, 9.444], [9.794, 10.191, 6.79], [9.808, 0.881, 12.482], [7.46, 10.39, 13.115], [4.469, 5.605, 18.514], [0.265, 6.257, 5.67], [1.03, 7.616, 7.742], [5.348, 8.243, 6.295], [2.071, 10.156, 7.212], [5.714, 8.797, 8.867], [7.937, 3.423, 7.287], [9.979, 2.788, 10.392], [8.584, 0.428, 7.537], [2.601, 1.156, 10.47], [4.974, 0.442, 15.45], [2.74, 6.726, 11.015], [6.418, 3.913, 7.11], [10.377, 4.962, 6.576], [2.784, 7.264, 5.685], [4.139, 7.459, 10.538], [1.255, 0.455, 17.42], [7.753, 4.082, 11.428], [9.206, 4.35, 14.332], [0.256, 6.779, 8.907], [6.175, 9.694, 13.801], [6.9, 7.575, 10.686], [2.973, 2.084, 6.989], [9.417, 7.353, 9.656], [0.846, 8.879, 5.343], [4.983, 0.321, 13.773], [8.918, 4.305, 6.332], [3.861, 3.934, 10.219], [3.722, 0.322, 24.223], [10.341, 7.319, 22.76], [6.208, 2.07, 22.46], [8.407, 5.623, 20.173], [6.205, 5.569, 22.467], [7.679, 0.32, 20.327], [9.781, 9.052, 18.421], [1.745, 5.181, 19.292], [5.722, 4.165, 16.518], [8.766, 6.507, 16.061], [0.956, 9.068, 22.467], [1.39, 3.222, 16.828], [0.954, 5.57, 22.473], [1.112, 9.035, 19.791], [4.48, 3.76, 20.447], [2.428, 2.07, 23.852], [3.516, 1.832, 20.169], [8.97, 3.818, 24.228], [8.931, 2.075, 22.264], [7.613, 7.388, 20.216], [7.648, 0.229, 17.448], [3.684, 2.077, 22.268], [1.717, 2.412, 19.671], [10.341, 3.82, 22.756], [0.59, 3.704, 18.828], [9.474, 4.039, 17.032], [9.679, 6.207, 14.028], [8.305, 2.176, 20.172], [6.206, 9.069, 22.464], [1.066, 9.951, 14.432], [7.189, 3.915, 20.21], [3.682, 9.068, 22.271], [3.719, 3.819, 24.226], [8.928, 5.569, 22.271], [2.427, 5.568, 23.856], [10.448, 7.525, 17.118], [2.649, 10.346, 19.811], [8.623, 9.096, 20.261], [2.427, 9.068, 23.855], [9.793, 0.47, 17.353], [8.97, 0.322, 24.218], [8.968, 7.32, 24.23], [7.676, 9.068, 23.852], [3.605, 7.384, 15.27], [10.344, 0.32, 22.751], [6.529, 3.818, 24.277], [3.679, 5.569, 22.27], [7.678, 2.07, 23.848], [3.719, 7.319, 24.224], [5.094, 0.32, 22.753], [6.531, 0.322, 24.277], [1.279, 3.818, 24.283], [3.426, 5.81, 20.144], [7.676, 5.568, 23.854], [4.948, 7.224, 20.733], [5.623, 4.044, 18.532], [1.281, 0.321, 24.278], [1.278, 7.322, 24.287], [6.528, 7.32, 24.28], [9.655, 6.098, 18.403], [4.949, 0.386, 20.669], [6.855, 2.1, 18.35], [5.09, 3.819, 22.752], [8.93, 9.066, 22.269], [3.941, 1.949, 15.324], [0.774, 6.642, 15.48], [0.956, 2.071, 22.464], [5.091, 7.317, 22.754], [1.718, 8.172, 17.741], [4.251, 9.024, 20.162], [10.266, 7.61, 20.642], [9.822, 3.924, 20.465], [0.743, 5.683, 13.12], [6.029, 8.21, 13.15], [2.617, 7.384, 12.466], [2.354, 6.348, 14.126], [10.048, 8.452, 13.766], [4.069, 2.316, 18.251], [7.354, 5.278, 18.19], [10.346, 10.417, 20.635], [5.989, 1.374, 16.466], [1.144, 0.939, 13.077], [10.347, 3.147, 15.383], [0.035, 9.191, 14.636], [9.6, 1.955, 18.672], [4.808, 3.715, 14.922], [6.851, 1.195, 17.43], [5.232, 3.571, 11.003], [1.302, 2.506, 14.154], [9.529, 1.412, 15.678], [2.573, 7.723, 20.192], [3.677, 10.332, 16.307], [8.409, 7.028, 12.358], [2.694, 1.676, 16.944], [3.545, 8.378, 16.888], [3.382, 4.69, 14.098]]}, "run_times": ["melt and quench of 2 cells with the learned potential PET-MAD, 64 runs (168 atoms): 2,251 to 5,944 s each on 4 vCPUs (AMD EPYC, Intel Xeon).", "r²SCAN relaxation, 119 runs (168 atoms): 182 to 920 s each on 16 vCPUs (AMD EPYC, Intel Xeon).", "HSE06 single point, 4 runs (168 atoms): 528 to 928 s each on 16 vCPUs (AMD EPYC, Intel Xeon)."]}